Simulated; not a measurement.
{"material": "amorphous Ga₀.₈Nd₀.₂O₁.₅ on monolayer WSe₂", "family": "amorphous insulators on monolayer channels", "design": {"channel": "WSe2", "host": "Ga", "guest": "Nd", "share": 0.2, "nitrogen": 0}, "what": "one periodic stack of amorphous Ga₀.₈Nd₀.₂O₁.₅ and monolayer WSe₂, with two interfaces", "formula": "Ga43Nd11W12H8O85Se24", "method": "A stack is periodic, with one perfect trigonal prismatic sheet of 12 formula units between the two faces of a film of the insulator. The film was melted and quenched alone by the learned potential PET-MAD, with every mass set to 25 u, and four hydrogens on each face, which extra anions balance (two H₂O in an oxide). Restraints kept it within 21 Å, the anions apart, and each hydrogen on an anion near its face. That potential, with D3's dispersion, laid the sheet on the film and set the stack's height. Then r²SCAN+rVV10 relaxed its atoms for up to about eight steps at Γ, and r²SCAN at one other k-point lined up the sheet and the film's middle by the potentials at their atoms. The insulator's edges are medians over 6 cells of the glass alone, which PET-MAD quenched and r²SCAN relaxed. They are from PBE0 with 1/ε∞ of exact exchange, in one snapshot of PET-MAD's zero-point and 300 K vibrations. The sheet is cut from the 2H crystal, as r²SCAN+rVV10 relaxes that. Its edges are the free sheet's in HSE06, each moved as spin–orbit coupling moves r²SCAN's. The code is our DFT code, but for the crystal, the spin–orbit shifts and the glass's ε∞, which are VASP's.", "check_against_measurements": {"summary": "This method failed its check, against 20 barriers for holes by photoemission on MoS₂ and WS₂ of one or more layers. A change of insulator was 1.31 eV off (root mean square), where 0.5 was allowed and predicting no change gives 1.28. The values were 1.0 eV off, and the worst, one each of TiO₂ and ZnO, 2.5 eV. Three changes of channel on silica were 0.95 eV off, against 0.57. Six conduction edges by internal photoemission were from 0.4 eV too low to 1.4 eV too high. These figures are from before hydrogen was tethered to the anions in the melt. The channel's gap, which the barrier for electrons subtracts, is unchecked, as are the density, the permittivity and the bonds.", "properties": {}}, "known_limit": "Where our DFT code holds a lanthanide's 4f shell in the core, it uses pslibrary's PAW files with an added f projector. That projector was set by agreement with VASP, so a repeat in VASP isn't wholly independent.", "caveats": ["The barriers rest on the dipoles of the film's faces, which the potential and the assumed amount of hydrogen set, and the standard errors leave that out. The potential feels no long-range field, and nothing keeps a film unpolarised. So a stack's barriers are for the film's middle, between faces whose own can differ by 2 eV. An insulator that is grown on a sheet may meet it quite differently, and its screening of the sheet's gap isn't included.", "A stack has a gap if r²SCAN gives it over 0.3 eV at its one k-point. The others are averaged in, and the mean is unsound if they are the majority.", "The learned potential treated Nd as La. DFT has Nd with its 4f shell in the core, so the edges leave out any 4f levels.", "By our own rule, a cell is partly crystallised if its cations' strongest Bragg peak is over half a perfect crystal's. Glassy ones have 0.15 to 0.4 of it, and some lie between.", "The hybrid's gaps of these glasses can miss those of real films by about 2 eV either way. Silica's is 9.9 eV against a measured 8.9 (Afanas'ev and Stesmans, 2000).", "The quick quench leaves defects in some films, such as molecules of water, or silicon with under four anions."], "this_stack": {"electron_barrier_ev": -0.3, "hole_barrier_ev": 3.558, "r2scan_gap_at_one_k_point_ev": 1.688}, "mean_of_all_stacks": {"electron_barrier_ev": 0.267, "hole_barrier_ev": 2.991, "percent_with_a_gap": 100.0}, "partly_crystallised": false, "strongest_bragg_peak_of_the_cations": 0.234, "closest_pair_across_without_hydrogen": {"atoms": "Se–O", "angstrom": 2.81}, "hydrogens_on_no_anion": 0, "oxygens_with_two_or_more_hydrogens": 0, "quench_ps": 15.3, "structure_from_learned_potential": {"lattice_angstrom": [[11.424, 0.0, 0.0], [-5.712, 9.894, 0.0], [0.0, 0.0, 25.648]], "sites_fractional": [["W", 0.1495, 0.6472, 0.0632], ["Se", 0.8175, 0.3115, 0.9999], ["Se", 0.8159, 0.3134, 0.129], ["W", 0.3155, 0.9794, 0.0636], ["Se", 0.982, 0.6451, 0.9978], ["Se", 0.982, 0.6469, 0.1276], ["W", 0.1506, 0.1462, 0.0636], ["Se", 0.8157, 0.8131, 0.9977], ["Se", 0.8168, 0.8116, 0.1268], ["W", 0.3161, 0.4799, 0.0636], ["Se", 0.9831, 0.147, 0.9996], ["Se", 0.9826, 0.1453, 0.1277], ["W", 0.4817, 0.813, 0.0636], ["Se", 0.1489, 0.479, 0.9989], ["Se", 0.1505, 0.4819, 0.1284], ["W", 0.4815, 0.3121, 0.0634], ["Se", 0.1508, 0.9809, 0.998], ["Se", 0.1485, 0.9786, 0.1282], ["W", 0.6482, 0.6477, 0.0632], ["Se", 0.3157, 0.3126, 0.9986], ["Se", 0.3166, 0.3134, 0.1285], ["W", 0.8149, 0.9785, 0.0633], ["Se", 0.4816, 0.6471, 0.9987], ["Se", 0.4825, 0.6466, 0.1284], ["W", 0.6494, 0.1459, 0.0641], ["Se", 0.3162, 0.8138, 0.9985], ["Se", 0.3152, 0.813, 0.1285], ["W", 0.8164, 0.479, 0.0633], ["Se", 0.4828, 0.1456, 0.9993], ["Se", 0.4823, 0.1465, 0.1286], ["W", 0.9838, 0.8136, 0.0624], ["Se", 0.6488, 0.4803, 0.9995], ["Se", 0.6491, 0.481, 0.1277], ["W", 0.9835, 0.3139, 0.0644], ["Se", 0.649, 0.9801, 0.9987], ["Se", 0.6486, 0.9781, 0.1285], ["Ga", 0.0528, 0.1413, 0.4397], ["O", 0.0949, 0.297, 0.4082], ["O", 0.0661, 0.6354, 0.4741], ["Ga", 0.6413, 0.3417, 0.6839], ["Ga", 0.7837, 0.8991, 0.239], ["O", 0.1471, 0.3619, 0.7095], ["O", 0.8872, 0.0967, 0.6707], ["O", 0.5198, 0.4603, 0.4595], ["O", 0.6617, 0.6122, 0.5782], ["Ga", 0.6243, 0.1815, 0.8707], ["O", 0.3794, 0.2533, 0.2716], ["O", 0.6843, 0.3033, 0.8122], ["O", 0.2178, 0.5277, 0.6288], ["Ga", 0.6131, 0.6488, 0.4434], ["O", 0.5717, 0.2352, 0.4438], ["Ga", 0.3914, 0.1224, 0.4165], ["Ga", 0.9165, 0.2339, 0.5246], ["O", 0.1659, 0.9109, 0.8508], ["O", 0.8103, 0.2735, 0.3618], ["Ga", 0.029, 0.7036, 0.3059], ["Ga", 0.9416, 0.9494, 0.3386], ["O", 0.0042, 0.1579, 0.8734], ["O", 0.4145, 0.9785, 0.5375], ["O", 0.9431, 0.5197, 0.3203], ["Ga", 0.109, 0.8658, 0.6039], ["O", 0.8195, 0.4991, 0.4435], ["O", 0.348, 0.8272, 0.4367], ["O", 0.8078, 0.1811, 0.5833], ["O", 0.7649, 0.8868, 0.3173], ["O", 0.3524, 0.4996, 0.5225], ["O", 0.0999, 0.5825, 0.7303], ["Ga", 0.7161, 0.2084, 0.4222], ["Ga", 0.4151, 0.658, 0.3523], ["O", 0.7644, 0.7747, 0.4794], ["O", 0.37, 0.2412, 0.3766], ["O", 0.4643, 0.5448, 0.3246], ["Ga", 0.9044, 0.9962, 0.7226], ["O", 0.0558, 0.1137, 0.7635], ["Nd", 0.0419, 0.4745, 0.3945], ["O", 0.7275, 0.524, 0.6729], ["Ga", 0.7733, 0.9201, 0.5096], ["Nd", 0.2509, 0.3347, 0.332], ["O", 0.9129, 0.8418, 0.7251], ["O", 0.652, 0.0271, 0.4121], ["O", 0.4467, 0.1321, 0.8464], ["O", 0.7919, 0.3259, 0.7038], ["Ga", 0.7665, 0.3753, 0.308], ["Nd", 0.4241, 0.007, 0.6898], ["O", 0.3698, 0.7535, 0.7013], ["Ga", 0.4026, 0.4568, 0.8182], ["O", 0.7124, 0.621, 0.3948], ["Nd", 0.7261, 0.5123, 0.8713], ["O", 0.5108, 0.7164, 0.418], ["O", 0.5989, 0.8972, 0.5106], ["Ga", 0.1395, 0.4634, 0.7631], ["O", 0.5079, 0.2318, 0.7282], ["Ga", 0.1772, 0.6544, 0.6645], ["O", 0.7478, 0.4792, 0.2518], ["O", 0.8049, 0.0264, 0.7763], ["O", 0.0463, 0.4103, 0.5378], ["Nd", 0.973, 0.3447, 0.6504], ["Ga", 0.3592, 0.2274, 0.617], ["O", 0.4777, 0.5005, 0.8839], ["O", 0.5672, 0.9666, 0.6243], ["Ga", 0.6446, 0.4319, 0.4173], ["O", 0.4965, 0.9784, 0.7707], ["O", 0.0042, 0.5613, 0.6306], ["O", 0.211, 0.0586, 0.5963], ["O", 0.1941, 0.1904, 0.4884], ["O", 0.559, 0.7781, 0.789], ["Ga", 0.8499, 0.5682, 0.6174], ["O", 0.4422, 0.823, 0.331], ["O", 0.2349, 0.5387, 0.3558], ["O", 0.8209, 0.2876, 0.482], ["O", 0.8799, 0.5516, 0.7974], ["O", 0.0502, 0.1208, 0.3154], ["Ga", 0.2368, 0.8125, 0.4955], ["O", 0.4788, 0.7085, 0.5977], ["Ga", 0.3827, 0.7355, 0.7762], ["O", 0.8128, 0.079, 0.2439], ["O", 0.258, 0.0061, 0.7522], ["O", 0.2661, 0.7801, 0.8068], ["O", 0.2861, 0.2348, 0.6838], ["O", 0.6304, 0.3873, 0.3469], ["Ga", 0.7646, 0.7685, 0.6133], ["Ga", 0.3362, 0.9673, 0.8143], ["Ga", 0.503, 0.2746, 0.7958], ["O", 0.9891, 0.9761, 0.4095], ["Ga", 0.4658, 0.8561, 0.5649], ["Nd", 0.6909, 0.6678, 0.7449], ["O", 0.673, 0.3225, 0.9138], ["O", 0.4198, 0.044, 0.3568], ["Ga", 0.9996, 0.1331, 0.2473], ["Ga", 0.481, 0.2207, 0.3188], ["Nd", 0.6809, 0.625, 0.2984], ["O", 0.4069, 0.2402, 0.5378], ["Ga", 0.2235, 0.5377, 0.5557], ["O", 0.1196, 0.862, 0.5313], ["O", 0.4616, 0.5616, 0.7009], ["O", 0.1309, 0.3126, 0.244], ["O", 0.0925, 0.7722, 0.2425], ["O", 0.2615, 0.9981, 0.4577], ["Ga", 0.7493, 0.019, 0.6238], ["O", 0.6873, 0.8103, 0.6713], ["Nd", 0.9458, 0.7506, 0.4286], ["Ga", 0.3598, 0.3493, 0.4963], ["O", 0.5265, 0.2292, 0.6288], ["Ga", 0.8396, 0.3855, 0.7726], ["O", 0.6199, 0.2046, 0.2846], ["Ga", 0.3071, 0.4126, 0.6762], ["O", 0.9114, 0.0914, 0.4905], ["Ga", 0.4963, 0.7227, 0.6691], ["Ga", 0.2286, 0.1532, 0.7479], ["O", 0.3725, 0.3973, 0.6108], ["Ga", 0.3201, 0.8562, 0.3657], ["O", 0.8061, 0.9268, 0.5797], ["O", 0.9719, 0.3363, 0.7914], ["Ga", 0.2387, 0.062, 0.5219], ["Ga", 0.9094, 0.4884, 0.504], ["O", 0.6561, 0.7318, 0.2269], ["O", 0.9225, 0.7585, 0.6151], ["O", 0.831, 0.7406, 0.8296], ["O", 0.6702, 0.0533, 0.8656], ["Ga", 0.5248, 0.874, 0.4446], ["O", 0.208, 0.8296, 0.6509], ["O", 0.2899, 0.7177, 0.5414], ["O", 0.3301, 0.2761, 0.7996], ["O", 0.3037, 0.5411, 0.798], ["Nd", 0.0471, 0.766, 0.7763], ["O", 0.9293, 0.7796, 0.3324], ["Nd", 0.6606, 0.0351, 0.3154], ["Nd", 0.6, 0.1996, 0.5451], ["Ga", 0.4859, 0.5566, 0.5762], ["O", 0.9652, 0.9646, 0.2259], ["Ga", 0.6339, 0.9629, 0.8039], ["O", 0.797, 0.4497, 0.5606], ["O", 0.1389, 0.7516, 0.3652], ["O", 0.5729, 0.4704, 0.7987], ["Ga", 0.9582, 0.1674, 0.8077], ["H", 0.1311, 0.367, 0.2152], ["H", 0.0638, 0.8378, 0.2356], ["H", 0.8127, 0.5027, 0.2242], ["H", 0.4065, 0.2569, 0.2359], ["H", 0.9369, 0.1545, 0.897], ["H", 0.8429, 0.8251, 0.8427], ["H", 0.432, 0.5214, 0.9107], ["H", 0.1585, 0.9864, 0.8635]]}, "structure_after_r2scan": {"lattice_angstrom": [[11.424, 0.0, 0.0], [-5.712, 9.894, 0.0], [0.0, 0.0, 25.648]], "sites_fractional": [["W", 0.1531, 0.6435, 0.062], ["Se", 0.8211, 0.3086, 0.9976], ["Se", 0.8194, 0.3104, 0.1282], ["W", 0.3194, 0.9762, 0.0622], ["Se", 0.9861, 0.6426, 0.9964], ["Se", 0.9859, 0.643, 0.1269], ["W", 0.1534, 0.1425, 0.0623], ["Se", 0.8195, 0.8106, 0.9967], ["Se", 0.82, 0.8081, 0.1269], ["W", 0.3198, 0.476, 0.0621], ["Se", 0.9856, 0.1432, 0.9982], ["Se", 0.987, 0.1435, 0.1273], ["W", 0.4853, 0.8093, 0.0624], ["Se", 0.1525, 0.4758, 0.9972], ["Se", 0.1545, 0.478, 0.1274], ["W", 0.4862, 0.3091, 0.0614], ["Se", 0.1535, 0.9769, 0.9967], ["Se", 0.1525, 0.9755, 0.1275], ["W", 0.6526, 0.6443, 0.0621], ["Se", 0.3189, 0.3087, 0.9967], ["Se", 0.3206, 0.3094, 0.1272], ["W", 0.819, 0.9755, 0.0628], ["Se", 0.4855, 0.6435, 0.9972], ["Se", 0.4857, 0.6425, 0.1276], ["W", 0.6537, 0.1434, 0.0627], ["Se", 0.3197, 0.8101, 0.9969], ["Se", 0.3189, 0.8098, 0.1276], ["W", 0.82, 0.4757, 0.0617], ["Se", 0.487, 0.1422, 0.997], ["Se", 0.486, 0.1434, 0.1273], ["W", 0.9866, 0.8099, 0.0617], ["Se", 0.6538, 0.4786, 0.9972], ["Se", 0.6526, 0.4767, 0.1265], ["W", 0.9865, 0.3105, 0.0631], ["Se", 0.653, 0.9763, 0.9975], ["Se", 0.6516, 0.9751, 0.1279], ["Ga", 0.0475, 0.141, 0.4405], ["O", 0.0913, 0.2987, 0.4095], ["O", 0.055, 0.6138, 0.4738], ["Ga", 0.6434, 0.3391, 0.6816], ["Ga", 0.7762, 0.9068, 0.2415], ["O", 0.1506, 0.3652, 0.7101], ["O", 0.8983, 0.1, 0.6676], ["O", 0.514, 0.4636, 0.46], ["O", 0.6673, 0.6173, 0.5746], ["Ga", 0.6313, 0.1851, 0.8681], ["O", 0.3648, 0.2533, 0.2752], ["O", 0.6881, 0.3073, 0.8092], ["O", 0.2242, 0.5282, 0.6332], ["Ga", 0.6064, 0.6521, 0.4436], ["O", 0.5733, 0.2423, 0.4458], ["Ga", 0.3914, 0.1329, 0.4175], ["Ga", 0.9122, 0.2323, 0.5271], ["O", 0.1662, 0.9138, 0.8487], ["O", 0.8058, 0.2736, 0.3633], ["Ga", 0.0229, 0.7035, 0.3078], ["Ga", 0.935, 0.9523, 0.3396], ["O", 0.0079, 0.158, 0.8692], ["O", 0.4419, 0.9939, 0.5515], ["O", 0.9357, 0.5209, 0.3243], ["Ga", 0.1159, 0.8648, 0.6035], ["O", 0.807, 0.5057, 0.4428], ["O", 0.3376, 0.8246, 0.4401], ["O", 0.7914, 0.1757, 0.5829], ["O", 0.7564, 0.8897, 0.3209], ["O", 0.3534, 0.5009, 0.5239], ["O", 0.1008, 0.5876, 0.7328], ["Ga", 0.7143, 0.2119, 0.4243], ["Ga", 0.4059, 0.6597, 0.3524], ["O", 0.7641, 0.7764, 0.4769], ["O", 0.3703, 0.2536, 0.379], ["O", 0.4565, 0.5469, 0.3248], ["Ga", 0.9082, 0.9931, 0.7197], ["O", 0.0578, 0.1134, 0.7611], ["Nd", 0.0323, 0.4693, 0.3947], ["O", 0.7286, 0.5237, 0.6728], ["Ga", 0.7704, 0.9187, 0.5093], ["Nd", 0.2452, 0.3387, 0.3348], ["O", 0.9226, 0.8412, 0.7256], ["O", 0.6417, 0.0295, 0.4145], ["O", 0.4518, 0.1315, 0.8437], ["O", 0.7976, 0.3268, 0.699], ["Ga", 0.761, 0.3781, 0.3084], ["Nd", 0.4256, 0.0036, 0.6883], ["O", 0.3696, 0.7522, 0.7021], ["Ga", 0.4066, 0.4566, 0.8138], ["O", 0.7022, 0.6248, 0.3929], ["Nd", 0.7208, 0.5078, 0.8644], ["O", 0.5016, 0.7167, 0.4184], ["O", 0.5929, 0.8864, 0.5112], ["Ga", 0.1401, 0.4657, 0.7635], ["O", 0.5108, 0.2252, 0.7256], ["Ga", 0.1825, 0.6558, 0.6675], ["O", 0.7449, 0.4922, 0.256], ["O", 0.8071, 0.0286, 0.7709], ["O", 0.0565, 0.3786, 0.555], ["Nd", 0.9823, 0.3423, 0.6491], ["Ga", 0.3592, 0.2284, 0.6172], ["O", 0.4927, 0.5039, 0.878], ["O", 0.5699, 0.9425, 0.6367], ["Ga", 0.6318, 0.4342, 0.416], ["O", 0.4975, 0.976, 0.7683], ["O", 0.012, 0.5603, 0.6313], ["O", 0.2106, 0.0565, 0.5953], ["O", 0.1887, 0.1895, 0.4891], ["O", 0.5638, 0.7785, 0.7859], ["Ga", 0.8592, 0.569, 0.6205], ["O", 0.4352, 0.8287, 0.3348], ["O", 0.2261, 0.538, 0.356], ["O", 0.8322, 0.3009, 0.4817], ["O", 0.8701, 0.5546, 0.7896], ["O", 0.0473, 0.1246, 0.3188], ["Ga", 0.2132, 0.7784, 0.4956], ["O", 0.4791, 0.7059, 0.5989], ["Ga", 0.3855, 0.7365, 0.7761], ["O", 0.8048, 0.0862, 0.2502], ["O", 0.2588, 0.0028, 0.7497], ["O", 0.2686, 0.7811, 0.8071], ["O", 0.2884, 0.2385, 0.6832], ["O", 0.6247, 0.3901, 0.3468], ["Ga", 0.7713, 0.7689, 0.6122], ["Ga", 0.3375, 0.9671, 0.8127], ["Ga", 0.5043, 0.2709, 0.7924], ["O", 0.9861, 0.9746, 0.4107], ["Ga", 0.468, 0.8531, 0.5682], ["Nd", 0.699, 0.6656, 0.7431], ["O", 0.6794, 0.3256, 0.9111], ["O", 0.4132, 0.0487, 0.3582], ["Ga", 0.9927, 0.141, 0.2518], ["Ga", 0.4753, 0.2248, 0.3188], ["Nd", 0.6726, 0.6307, 0.2993], ["O", 0.4053, 0.2429, 0.5379], ["Ga", 0.2267, 0.532, 0.5607], ["O", 0.1241, 0.8546, 0.5307], ["O", 0.4718, 0.5715, 0.701], ["O", 0.1259, 0.3199, 0.2503], ["O", 0.1063, 0.7795, 0.2479], ["O", 0.271, 0.0082, 0.4597], ["Ga", 0.7531, 0.0216, 0.6241], ["O", 0.7012, 0.8071, 0.6724], ["Nd", 0.9297, 0.7476, 0.4238], ["Ga", 0.3539, 0.3492, 0.4969], ["O", 0.5261, 0.2269, 0.6276], ["Ga", 0.8424, 0.3897, 0.7679], ["O", 0.6153, 0.2071, 0.286], ["Ga", 0.3142, 0.4232, 0.6768], ["O", 0.9018, 0.0918, 0.4893], ["Ga", 0.5103, 0.7396, 0.6701], ["Ga", 0.2296, 0.1506, 0.7461], ["O", 0.3812, 0.4022, 0.612], ["Ga", 0.3105, 0.8607, 0.3691], ["O", 0.8063, 0.9267, 0.5791], ["O", 0.9703, 0.3376, 0.7898], ["Ga", 0.2387, 0.0628, 0.5218], ["Ga", 0.8869, 0.4889, 0.5019], ["O", 0.6488, 0.7394, 0.2299], ["O", 0.9287, 0.7578, 0.6138], ["O", 0.8344, 0.7394, 0.8288], ["O", 0.6774, 0.057, 0.8612], ["Ga", 0.5164, 0.873, 0.4466], ["O", 0.2157, 0.8309, 0.6503], ["O", 0.2869, 0.712, 0.5436], ["O", 0.333, 0.2742, 0.7975], ["O", 0.306, 0.541, 0.7975], ["Nd", 0.0479, 0.7691, 0.778], ["O", 0.9188, 0.7785, 0.3318], ["Nd", 0.6507, 0.0369, 0.3192], ["Nd", 0.5991, 0.211, 0.5447], ["Ga", 0.4915, 0.5589, 0.5764], ["O", 0.957, 0.9739, 0.2282], ["Ga", 0.638, 0.9638, 0.8003], ["O", 0.7966, 0.4509, 0.5629], ["O", 0.1281, 0.7541, 0.3698], ["O", 0.5744, 0.4676, 0.7923], ["Ga", 0.9582, 0.1674, 0.8041], ["H", 0.1353, 0.3769, 0.221], ["H", 0.0796, 0.8445, 0.2374], ["H", 0.7665, 0.4859, 0.2202], ["H", 0.3764, 0.2501, 0.2381], ["H", 0.944, 0.1572, 0.894], ["H", 0.8445, 0.8208, 0.8445], ["H", 0.4525, 0.5246, 0.9071], ["H", 0.1572, 0.9871, 0.8629]]}, "definitions": "The barrier for holes is the channel's valence edge less the insulator's, and that for electrons is the insulator's conduction edge less the channel's. By our own rule, the glass's valence edge passes over one filled level for every 20 anions, which in oxides usually puts it 0.2 to 0.7 eV under the highest, and with nitrogen can put it further. Its conduction edge passes over up to as many empty levels that are spread over fewer than ten atoms.", "run_times": ["r²SCAN and HSE06 on the channel in our DFT code, 2 runs (3 to 12 atoms): 24 to 45 s each on 16 vCPUs (AMD EPYC, Intel Xeon).", "melt, quench and vibrations of the glass with PET-MAD, 6 runs (115 atoms): 2,088 to 3,039 s each on 4 vCPUs (AMD EPYC).", "r²SCAN relaxation of the glass in our DFT code, 6 runs (115 atoms): 258 to 354 s each on 16 vCPUs (AMD EPYC, Intel Xeon).", "levels of the glass in our DFT code, once with HSE06 and twice with dielectric-dependent PBE0, 6 runs (115 atoms): 352 to 759 s each on 16 vCPUs (AMD EPYC, Intel Xeon).", "melt and quench of the film with PET-MAD, 16 runs (147 atoms): 2,520 to 6,154 s each on 4 vCPUs (AMD EPYC).", "relaxation of the sheet on the film with PET-MAD and D3, 16 runs (183 atoms): 361 to 1,221 s each on 4 vCPUs (AMD EPYC, Intel Xeon).", "r²SCAN+rVV10 relaxation of the stack in our DFT code, 16 runs (183 atoms): 110 to 322 s each on 16 vCPUs (AMD EPYC, Intel Xeon)."]}